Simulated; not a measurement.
{"formula": "SrLaGe", "space_group": "Pnma", "property": "plasma frequency and Fermi velocity", "method": {"name": "r²SCAN", "program": "The DFT code and BoltzTraP2 26.3.1", "known_error": "In our tests on 28 metals, its plasma frequencies missed the measured ones by 13% in the median and were mostly too high, most of all in the magnets Fe and FeSn, at 1.7 and 2.6 times the measured."}, "notes": ["BoltzTraP2 interpolated the bands from 660 irreducible k-points. The sums over the Fermi surface are at 300 K, without spin–orbit coupling. The plasma frequency is Drude's, unscreened. All electrons are taken to have one mean free path λ, which isn't calculated. Correlations that make electrons heavier are left out.", "These are the figures of the magnetic order that is given, and can change much with that order.", "The remaining notes are on the crystal's structure and ground state.", "r²SCAN can give a metal moments that are too large, or that the real one lacks, and can choose the wrong order."], "caution": "Some of these results are doubtful; see the notes after them.", "structure": {"cell": {"a": 8.261, "b": 4.884, "c": 9.642}, "sites": [["Sr", "4c", 0.0344, 0.25, 0.1745], ["La", "4c", 0.14, 0.25, 0.5645], ["Ge", "4c", 0.2531, 0.25, 0.8764]], "relaxed_in": "r²SCAN", "starting_structure": "a calculated one from the Alexandria database"}, "values": {"plasma_frequency_eV": 1.01, "rms_fermi_velocity_1e5_m_per_s": 2.41, "resistivity_times_mean_free_path_1e-16_ohm_m2": 125, "lowest_plasma_frequency_eV": 0.82, "highest_plasma_frequency_eV": 1.11, "resistivity_times_mean_free_path_along_best_axis_1e-16_ohm_m2": 106, "resistivity_times_mean_free_path_along_worst_axis_1e-16_ohm_m2": 167, "spin_polarisation_of_current_percent": 74}, "ground_state": {"method": "r²SCAN", "program": "dft", "energy_above_hull_meV_per_atom": 87, "magnetic_order": "ferromagnetic"}, "notes_on_the_results": {"notes": ["The plasma frequency is 1.11 eV along b, 1.07 along c and 0.82 along a, with a root mean square of 1.01.", "The resistivity times λ is 106 × 10⁻¹⁶ Ω m² along b, 117 along c and 167 along a, with a harmonic mean of 125.", "The mean plasma frequency is 0.94 eV for the majority spin and 0.37 eV for the minority spin, which add in squares. In these sums the two spins have 0.20 and 0.02 states per eV and atom, with root-mean-square velocities of 2.35 and 3.00 × 10⁵ m/s. With one relaxation time, the current's spin polarisation is 74%, in favour of the majority spin.", "In this method it has few carriers, whose number rests on a slight overlap of the bands, so these figures are only rough."]}, "run_times": {"this_property": ["r²SCAN single point with band energies, 7 runs (12 atoms, 216 k-points, spin-polarised): from 26 s (bands at 45 k-points) to 1.9 min (bands at 660 k-points) on 16 vCPUs (Intel Xeon), summing to 8.9 min.", "BoltzTraP2, band interpolation and Boltzmann transport, 4 runs (12 atoms, 12 bands): from 3 s (105 irreducible k-points) to 6 s (660 irreducible k-points) on 4 vCPUs (Intel Xeon), summing to 16 s.", "Together these used 2.4 vCPU-hours."]}}